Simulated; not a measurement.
{"formula": "Sr5As3H", "space_group": "P6_3/mcm", "property": "relaxed structure and formation energy", "method": {"name": "r²SCAN+rVV10", "program": "dft", "known_error": "On compounds with a large volume per atom in our tests, it missed measured formation enthalpies by 0.06 eV per atom and volumes by 1.7% on average. Its competing phases and elements may have used any of our builds. Put on one zero, their energies agreed within 0.13 meV per atom in nine of ten, but about one magnetic run in fifty ended in another state."}, "notes": ["A learned potential took the relaxation's first steps, and DFT finished it. No distortion of lower symmetry was looked for, except any that an order of spins or orbitals brings, so the crystal may be unstable against one.", "The hull is built from a list of measured and predicted phases of these elements, in the same method. Most of those were relaxed by a learned potential and then loosely by DFT, which in a few left the potential's cell as it was.", "A label such as Sr1 counts that element's sites, in the structure's order.", "The formation energy is relative to fcc Sr (ferromagnetic in r²SCAN+rVV10, unlike the real metal; the moments lower that metal by about 8 meV per Sr atom), grey As and H₂ molecules.", "Our list of phases has no other structure of this formula, so none was compared."], "caution": "Some of these results are doubtful; see the notes after them.", "structure": {"cell": {"a": 8.932, "c": 7.053}, "sites": [["Sr", "4d", "1/3", "2/3", 0], ["Sr", "6g", 0.249, 0, 0.25], ["As", "6g", 0.6083, 0, 0.25], ["H", "2b", 0, 0, 0]], "relaxed_in": "r²SCAN+rVV10", "before_relaxation": {"source": "a measured one from the Crystallography Open Database", "space_group": "P6_3/mcm", "cell": {"a": 8.917, "c": 7.302}, "sites": [["Sr", "4d", "1/3", "2/3", 0], ["Sr", "6g", 0.2499, 0, 0.25], ["As", "6g", 0.6085, 0, 0.25], ["H", "2b", 0, 0, 0]]}}, "values": {"formation_energy_eV_per_atom": -1.283, "energy_above_hull_meV_per_atom": 0, "cohesive_energy_eV_per_atom": 3.64, "band_gap_eV": 1.03, "gap_is_direct": false, "least_direct_gap_eV": 1.09, "density_g_per_cm3": 4.52, "volume_Å3_per_atom": 27.07, "magnetic_order": "none", "dimensions_of_bonding": 3, "is_polar": false, "nearest_neighbours_Å": {"Sr–H": 2.84, "Sr–As": 3.07}, "neighbours": {"Sr1": "6 As at 3.27 Å [SrAs₆ octahedron, angles 76 to 99°]", "Sr2": "2 H at 2.84 Å and 5 As (2 at 3.07, 1 at 3.21 and 2 at 3.75 Å) [distorted SrH₂As₅ pentagonal bipyramid]", "As": "9 Sr (7 at 3.07 to 3.27 and 2 at 3.75 Å)", "H": "6 Sr at 2.84 Å"}, "shortest_distances_of_other_pairs_Å": {"Sr–Sr": 3.53}, "lowest_mixture_of_other_formulas": [{"formula": "Sr3As2", "space_group": "Pnma", "share_of_atoms": 0.556, "formation_energy_eV_per_atom": -1.357, "structure_is_by_analogy": true}, {"formula": "Sr2AsH", "space_group": "P2_1/c", "share_of_atoms": 0.444, "formation_energy_eV_per_atom": -1.118, "structure_is_from": "Alexandria"}], "energy_above_that_mixture_meV_per_atom": -32}, "measured": ["Measured at an unlisted temperature: a = 8.917 Å and c = 7.302 Å (Leon-Escamilla and Corbett, Chemistry of Materials 18, 4782, 2006; COD 4002404). The relaxed volume is 3.1% smaller. In the measured cell, the relaxed fractional coordinates put every atom within 0.01 Å of its measured place.", "Measured: volume 27.93 Å³/atom (diffraction)."], "notes_on_the_results": {"notes": ["Through its 6 As, Sr1 shares faces with 8 Sr, edges with 3 Sr, and corners with 18 Sr (Sr–As–Sr 127 to 146°). Through its 5 As and 2 H, Sr2 shares faces with 10 Sr, edges with 2 Sr, and corners with 16 Sr.", "The relaxed crystal is itself among the listed phases, one from the Materials Project, and the Materials Project or the COD lists a sample in its space group.", "No moments survive from a start with parallel spins.", "The band gap is indirect, from Γ to a point near k = (0.33, 0.27, 0). The least direct gap lies at Γ. Here k is in the reciprocal axes of the conventional cell.", "At its size, the gap in r²SCAN+rVV10 is typically 20 to 40% too narrow, by our tests, and can be under half the real one."]}, "run_times": {"relaxation_and_ground_state": ["r²SCAN+rVV10 single point (18 atoms, 36 k-points, spin-polarised): 31 s on 4 vCPUs (AMD EPYC).", "r²SCAN+rVV10 relaxation, 2 runs (18 atoms): 10 s (150 k-points, 2 steps) and 12 s (36 k-points, 6 steps) on 16 vCPUs (AMD EPYC).", "r²SCAN+rVV10 single point with band energies (18 atoms, 36 k-points, bands at 40 k-points): 12 s on 16 vCPUs (AMD EPYC).", "r²SCAN+rVV10 single point with band energies (18 atoms, 36 k-points, bands at 11 k-points): 18 s on 4 vCPUs (AMD EPYC).", "Together these used 12 vCPU-minutes."]}}